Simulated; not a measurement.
{"formula": "CsTlCu2Se2", "space_group": "Cmcm", "property": "relaxed structure and formation energy", "method": {"name": "r²SCAN+rVV10", "program": "our DFT code"}, "notes": ["The values with spin–orbit coupling rest on a further run, with no atom moved. All the others leave it out. In our tests on six compounds, our DFT code and VASP differed by 0.01 eV per atom on average in the coupling's effect on the formation energy.", "The hull is built from a list of measured and predicted phases of these elements, in the same method. Most of those were relaxed by a learned potential and then loosely by DFT, which in a few left the potential's cell as it was.", "In our tests the cohesive energies of 22 transition metals missed by 0.4 eV per atom on average, and a compound carries its elements' errors in proportion.", "Without spin–orbit coupling, which lowers free atoms of Tl, Pb, Bi and Po, the cohesive energy is too high.", "The formation energy is relative to bcc Cs, hcp Tl, fcc Cu and trigonal Se.", "Our list of phases has no other structure of this formula, so none was compared.", "r²SCAN+rVV10 puts Cu's and Ag's filled d levels too high, so such a compound's gap is typically 0.6 to 1.1 eV too narrow, and can close.", "With spin–orbit coupling a gap in r²SCAN+rVV10 is usually too narrow, so it needn't be nearer the real one than the gap without."], "caution": "Some of these results are doubtful; see the notes after them.", "values": {"formation_energy_eV_per_atom": -0.54, "energy_above_hull_meV_per_atom": 60, "cohesive_energy_eV_per_atom": 3.34, "band_gap_eV": 1.16, "gap_is_direct": false, "least_direct_gap_eV": 1.28, "density_g_per_cm3": 6.03, "volume_Å3_per_atom": 28.57, "magnetic_order": "none", "formation_energy_with_spin_orbit_eV_per_atom": -0.521, "band_gap_with_spin_orbit_eV": 1.01, "least_direct_gap_with_spin_orbit_eV": 1.14, "dimensions_of_bonding": 3, "is_polar": false, "nearest_neighbours_Å": {"Cu–Se": 2.26, "Tl–Cu": 3.07, "Cs–Se": 3.66}, "neighbours": {"Cs": "6 Se (2 at 3.66 and 4 at 3.71 Å), 4 Cu at 3.69 Å and 2 Tl at 3.87 Å", "Tl": "4 Cu at 3.07 Å, 4 Se at 3.46 Å and 2 Cs at 3.87 Å [2 more Se at 3.95 Å]", "Cu": "2 Se at 2.26 Å (169° apart), 2 Cu at 2.65 Å and 2 Tl at 3.07 Å", "Se": "2 Cu at 2.26 Å (72° apart), 2 Tl at 3.46 Å and 3 Cs (1 at 3.66 and 2 at 3.71 Å)"}, "lowest_mixture_of_other_formulas": [{"formula": "CsCu2Se2", "space_group": "I4/mmm", "share_of_atoms": 0.556, "formation_energy_eV_per_atom": -0.67, "structure_is_by_analogy": true}, {"formula": "Tl2Se", "space_group": "P3", "share_of_atoms": 0.167, "formation_energy_eV_per_atom": -0.424, "structure_is_by_analogy": true}, {"formula": "CsTlSe", "space_group": "C2/m", "share_of_atoms": 0.167, "formation_energy_eV_per_atom": -0.945, "structure_is_from": "our own calculations"}, {"formula": "Cu", "share_of_atoms": 0.111}], "energy_above_that_mixture_meV_per_atom": 60}, "structure": {"cell": {"a": 9.601, "b": 13.452, "c": 5.309}, "sites": [["Cs", "4c", 0, 0.1477, 0.25], ["Tl", "4c", 0, 0.643, 0.25], ["Cu", "8e", 0.2929, 0, 0], ["Se", "8g", 0.2302, 0.3648, 0.25]], "relaxed_in": "r²SCAN+rVV10", "before_relaxation": {"source": "a calculated one from the Alexandria database", "space_group": "Cmcm", "cell": {"a": 9.969, "b": 14.879, "c": 5.309}, "sites": [["Cs", "4c", 0, 0.171, 0.25], ["Tl", "4c", 0, 0.6115, 0.25], ["Cu", "8e", 0.2724, 0, 0], ["Se", "8g", 0.2347, 0.3748, 0.25]]}}, "notes_on_the_results": {"notes": ["DFT reaches this structure both by itself and after a learned potential has taken the relaxation's first steps. No distortion of lower symmetry was looked for, except any that an order of spins or orbitals brings, so the crystal may be unstable against one.", "The crystal's relaxation moved far from the starting structure.", "Through its 4 Se, Tl shares edges with 2 Tl. That count leaves out Cs and Cu.", "No moments survive from a start with parallel spins.", "The band gap is indirect, from a point near k = (0, 0, 0.09) to the zone-boundary point k = (0.5, 0.5, 0). The least direct gap lies at the zone-boundary point k = (0.5, 0.5, 0). Here k is in the reciprocal axes of the conventional cell."], "on_the_method": {"known_error": "On compounds with a large volume per atom in our tests, it missed measured formation enthalpies by 0.06 eV per atom and volumes by 1.7% on average. Its competing phases and elements may have used any of our builds. Put on one zero, their energies agreed within 0.13 meV per atom in nine of ten, but about one magnetic run in fifty ended in another state."}}, "run_times": {"relaxation_and_ground_state": ["The learned potential PET-MAD, first guess at the structure, which DFT may not use (12 atoms): 12 s on 4 vCPUs (Intel Xeon).", "Our DFT code, r²SCAN+rVV10 single point, 4 runs (12 atoms): from 12 s (16 k-points) to 26 s (120 k-points) on 4 vCPUs (Intel Xeon), summing to 85 s.", "Our DFT code, r²SCAN+rVV10 relaxation (12 atoms, 32 k-points, 7 steps): 13 s on 16 vCPUs (AMD EPYC).", "Our DFT code, r²SCAN+rVV10 relaxation, 2 runs (12 atoms, 16 k-points): 13 s (2 steps) and 30 s (7 steps) on 4 vCPUs (Intel Xeon).", "Our DFT code, r²SCAN+rVV10 single point with band energies, 2 runs (12 atoms, 32 k-points): 11 s (bands at 59 k-points) and 15 s (bands at 40 k-points) on 16 vCPUs (Intel Xeon).", "Our DFT code, r²SCAN+rVV10 single point with band energies, 2 runs (12 atoms, 32 k-points, bands at 15 k-points): 13 to 21 s each on 4 vCPUs (Intel Xeon).", "Our DFT code, r²SCAN+rVV10+SOC single point with band energies, 2 runs (12 atoms, 16 k-points): 13 s (bands at 11 k-points) and 15 s (with a search for the band edges over many further k-points) on 16 vCPUs.", "Together these used 29 vCPU-minutes."]}}